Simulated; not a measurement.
{"formula": "IrPd3B2", "space_group": "C2/m", "property": "plasma frequency and Fermi velocity", "method": {"name": "r²SCAN", "program": "The DFT code and BoltzTraP2 26.3.1", "known_error": "In our tests on 28 metals, its plasma frequencies missed the measured ones by 13% in the median and were mostly too high, most of all in the magnets Fe and FeSn, at 1.7 and 2.6 times the measured."}, "notes": ["BoltzTraP2 interpolated the bands from 1016 irreducible k-points. The sums over the Fermi surface are at 300 K, without spin–orbit coupling. The plasma frequency is Drude's, unscreened. All electrons are taken to have one mean free path λ, which isn't calculated. Correlations that make electrons heavier are left out."], "structure": {"cell": {"a": 12.274, "b": 3.331, "c": 8.317, "beta": 116.57}, "sites": [["Ir", "4i", 0.0754, 0, 0.1801], ["Pd", "4i", 0.1721, 0, 0.5417], ["Pd", "4i", 0.2818, 0, 0.9041], ["Pd", "4i", 0.4373, 0, 0.2898], ["B", "4i", 0.1111, 0, 0.9352], ["B", "4i", 0.3701, 0, 0.655]], "relaxed_in": "r²SCAN", "starting_structure": "a calculated one from the Alexandria database"}, "values": {"plasma_frequency_eV": 4.04, "rms_fermi_velocity_1e5_m_per_s": 5.31, "resistivity_times_mean_free_path_1e-16_ohm_m2": 16.7, "lowest_plasma_frequency_eV": 3.57, "highest_plasma_frequency_eV": 4.32, "resistivity_times_mean_free_path_along_best_axis_1e-16_ohm_m2": 14.8, "resistivity_times_mean_free_path_along_worst_axis_1e-16_ohm_m2": 19.9}, "ground_state": {"method": "r²SCAN", "program": "dft", "energy_above_hull_meV_per_atom": 45, "magnetic_order": "none"}, "notes_on_the_results": {"notes": ["The plasma frequency is 4.32 eV along b, 4.20 at 19° from c and 3.57 at 19° from the normal to the bc plane, with a root mean square of 4.04. On their own k-mesh, these sums have 0.28 states per eV and atom at the Fermi level.", "The resistivity times λ is 14.8 × 10⁻¹⁶ Ω m² along b, 16.2 at 7° from c and 19.9 at 7° from the normal to the bc plane, with a harmonic mean of 16.7."]}, "run_times": {"this_property": ["r²SCAN single point with band energies, 5 runs (12 atoms, 288 k-points): from 24 s to 37 s (both of those: bands at 320 k-points) on 16 vCPUs (Intel Xeon), summing to 2.5 min.", "BoltzTraP2, band interpolation and Boltzmann transport, 3 runs (12 atoms, 5 bands): from 3 s (144 irreducible k-points) to 7 s (1,016 irreducible k-points) on 4 vCPUs (Intel Xeon), summing to 15 s.", "Together these used 42 vCPU-minutes."]}}